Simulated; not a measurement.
{"formula": "Ba3SrY8Cu4O20", "space_group": "Pm", "property": "relaxed structure and formation energy", "method": {"name": "r²SCAN", "program": "dft", "known_error": "On oxides and halides in our tests, it missed measured formation enthalpies by 0.07 eV per atom and volumes by 1% on average. Its competing phases and elements may have used any of our builds. Put on one zero, their energies agreed within 0.13 meV per atom in nine of ten, but about one magnetic run in fifty ended in another state."}, "notes": ["A learned potential took the relaxation's first steps, and DFT finished it. No distortion of lower symmetry was looked for, except any that an order of spins or orbitals brings, so the crystal may be unstable against one.", "The hull is built from a list of measured and predicted phases of these elements, in the same method. Most of those were relaxed by a learned potential and then loosely by DFT, which in a few left the potential's cell as it was.", "In our tests the cohesive energies of 22 transition metals missed by 0.4 eV per atom on average, and a compound carries its elements' errors in proportion.", "A label such as Ba1 counts that element's sites, in the structure's order.", "Our list of phases has no other structure of this formula, so none was compared.", "The relaxed crystal is itself among the listed phases, one from the Materials Project.", "r²SCAN can choose the wrong magnetic order, or give one to a crystal that really has none."], "caution": "Some of these results are doubtful; see the notes after them.", "values": {"formation_energy_eV_per_atom": -2.983, "energy_above_hull_meV_per_atom": 11, "cohesive_energy_eV_per_atom": 6.13, "band_gap_eV": 1.47, "gap_is_direct": false, "least_direct_gap_eV": 1.62, "density_g_per_cm3": 6.07, "volume_Å3_per_atom": 13.57, "magnetic_order": "ferrimagnetic", "kind_of_order_is_decided_in_this_method": true, "net_moment_μB_per_formula_unit": 0.0, "dimensions_of_bonding": 3, "is_polar": true, "nearest_neighbours_Å": {"Cu–O": 1.96, "Y–O": 2.27, "Sr–O": 2.51, "Ba–O": 2.56}, "neighbours": {"Ba1": "11 O at 2.56 to 3.24 Å and 2 Cu at 3.25 and 3.34 Å", "Ba2 and Ba3": "11 O at 2.60 to 3.25 Å", "Sr": "11 O (1 at 2.51 and 10 at 2.82 to 3.31 Å) and 2 Cu at 3.21 and 3.31 Å", "Y1, Y4, Y5, Y6 and Y8": "7 O at 2.27 to 2.38 Å and 1 Cu at 2.81 to 2.97 Å", "Y2, Y3 and Y7": "7 O at 2.29 to 2.35 Å", "Cu1 and Cu4": "5 O at 1.96 to 2.24 Å and 2 Y at 2.81 to 2.97 Å [CuO₅ square pyramid]", "Cu2 and Cu3": "5 O (4 at 1.97 to 2.00 and 1 at 2.25 to 2.27 Å) and 2 Y at 2.83 to 2.96 Å [CuO₅ square pyramid]", "O1 and O4": "1 Cu at 2.25 to 2.27 Å, 2 Y at 2.28 to 2.29 Å and 3 Ba at 2.60 to 2.83 Å", "O2": "1 Cu at 2.24 Å, 2 Y at 2.27 and 2.29 Å, 1 Ba at 2.56 Å and 2 Sr at 2.82 Å", "O3": "1 Cu at 2.24 Å, 2 Y at 2.29 and 2.34 Å, 1 Sr at 2.51 Å and 2 Ba at 2.82 Å", "O5, O7 and O10": "1 Cu at 1.96 to 2.00 Å, 3 Y at 2.28 to 2.38 Å, 1 Ba at 2.98 to 3.24 Å and 1 Sr at 2.98 to 3.31 Å", "O6, O8, O11 and O12": "1 Cu at 1.97 to 2.00 Å, 3 Y at 2.29 to 2.38 Å and 2 Ba at 2.94 to 3.25 Å", "O9": "1 Cu at 1.99 Å, 3 Y (2 at 2.35 and 1 at 2.36 Å), 1 Sr at 2.86 Å and 1 Ba at 3.05 Å"}, "shortest_distances_of_other_pairs_Å": {"Y–Y": 3.26, "Ba–Y": 3.54, "Sr–Y": 3.61, "Ba–Sr": 3.76, "Ba–Ba": 3.77}, "lowest_mixture_of_other_formulas": [{"formula": "BaY2CuO5", "space_group": "Pnma", "share_of_atoms": 0.75, "formation_energy_eV_per_atom": -2.987, "structure_is_from": "the Materials Project"}, {"formula": "Y2O3", "space_group": "Ia-3", "share_of_atoms": 0.139, "formation_energy_eV_per_atom": -3.871, "structure_is_from": "the Materials Project"}, {"formula": "SrCuO2", "space_group": "Cmcm", "share_of_atoms": 0.111, "formation_energy_eV_per_atom": -1.941, "structure_is_from": "the Materials Project"}], "energy_above_that_mixture_meV_per_atom": 11}, "structure": {"cell": {"a": 7.142, "b": 5.646, "c": 12.116, "beta": 90.08}, "sites": [["Ba", "1a", 0, 0, 0], ["Ba", "1a", 0.364, 0, 0.5012], ["Ba", "1b", 0.5005, 0.5, 0.3114], ["Sr", "1b", 0.8535, 0.5, 0.8143], ["Y", "1a", 0.5371, 0, 0.832], ["Y", "1a", 0.5465, 0, 0.1175], ["Y", "1a", 0.8184, 0, 0.6199], ["Y", "1a", 0.828, 0, 0.3321], ["Y", "1b", 0.0347, 0.5, 0.481], ["Y", "1b", 0.0457, 0.5, 0.1927], ["Y", "1b", 0.3159, 0.5, 0.6952], ["Y", "1b", 0.3265, 0.5, 0.9791], ["Cu", "1a", 0.148, 0, 0.7465], ["Cu", "1a", 0.2148, 0, 0.2448], ["Cu", "1b", 0.6506, 0.5, 0.5688], ["Cu", "1b", 0.7155, 0.5, 0.0659], ["O", "1a", 0.5124, 0, 0.3057], ["O", "1a", 0.8528, 0, 0.8076], ["O", "1b", 0.0084, 0.5, 1.0005], ["O", "1b", 0.3503, 0.5, 0.5073], ["O", "2c", 0.0752, 0.2469, 0.6358], ["O", "2c", 0.0966, 0.2432, 0.3383], ["O", "2c", 0.2684, 0.242, 0.8387], ["O", "2c", 0.2857, 0.2454, 0.1329], ["O", "2c", 0.5821, 0.2582, 0.6814], ["O", "2c", 0.5981, 0.2584, 0.9724], ["O", "2c", 0.7663, 0.257, 0.474], ["O", "2c", 0.7864, 0.255, 0.178]], "relaxed_in": "r²SCAN", "before_relaxation": {"source": "a calculated one from the Materials Project", "space_group": "Pm", "cell": {"a": 7.236, "b": 5.696, "c": 12.221, "beta": 90.11}, "sites": [["Ba", "1a", 0, 0, 0], ["Ba", "1a", 0.3623, 0, 0.5012], ["Ba", "1b", 0.5012, 0.5, 0.3111], ["Sr", "1b", 0.8571, 0.5, 0.8143], ["Y", "1a", 0.5372, 0, 0.8319], ["Y", "1a", 0.5446, 0, 0.1182], ["Y", "1a", 0.8192, 0, 0.6204], ["Y", "1a", 0.8275, 0, 0.3322], ["Y", "1b", 0.0346, 0.5, 0.4807], ["Y", "1b", 0.044, 0.5, 0.192], ["Y", "1b", 0.3175, 0.5, 0.6943], ["Y", "1b", 0.326, 0.5, 0.9787], ["Cu", "1a", 0.1495, 0, 0.7458], ["Cu", "1a", 0.2129, 0, 0.2445], ["Cu", "1b", 0.6524, 0.5, 0.5691], ["Cu", "1b", 0.7133, 0.5, 0.0659], ["O", "1a", 0.5143, 0, 0.3059], ["O", "1a", 0.8502, 0, 0.8077], ["O", "1b", 0.0095, 0.5, 0.999], ["O", "1b", 0.3474, 0.5, 0.5067], ["O", "2c", 0.0748, 0.2478, 0.6357], ["O", "2c", 0.0941, 0.2439, 0.338], ["O", "2c", 0.2698, 0.2427, 0.8382], ["O", "2c", 0.285, 0.2466, 0.1329], ["O", "2c", 0.5815, 0.2572, 0.6809], ["O", "2c", 0.595, 0.2574, 0.9727], ["O", "2c", 0.7682, 0.2564, 0.474], ["O", "2c", 0.7862, 0.2543, 0.1778]]}}, "notes_on_the_results": {"notes": ["Through its 11 O, Ba1 shares faces with 2 Sr, 6 Y and 3 Cu, edges with 3 Y and 1 Cu, and corners with 6 Ba and 5 Y. Through its 11 O, Ba2 shares faces with 2 Ba, 6 Y and 3 Cu, edges with 3 Y and 1 Cu, and corners with 2 Ba, 4 Sr and 5 Y. Through its 11 O, Ba3 shares faces with 2 Ba, 6 Y and 3 Cu, edges with 3 Y and 1 Cu, and corners with 6 Ba and 5 Y. Through its 11 O, Sr shares faces with 2 Ba, 6 Y and 3 Cu, edges with 3 Y and 1 Cu, and corners with 4 Ba, 2 Sr and 5 Y. Through its 7 O, each Y shares faces with 1 to 3 Ba, 0 to 2 Sr, 1 Y and 0 to 1 Cu, edges with 0 to 2 Ba, 0 to 1 Sr, 3 to 5 Y and 1 to 2 Cu, and corners with 0 to 3 Ba, 0 to 2 Sr, 0 to 4 Y and 0 to 5 Cu. Through its 5 O, each Cu shares faces with 1 to 3 Ba, 0 to 2 Sr and 1 Y, edges with 0 to 1 Ba, 0 to 1 Sr and 3 Y, and corners with 5 Y.", "The formation energy is relative to bcc Ba, fcc Sr (ferromagnetic in r²SCAN, unlike the real metal; the moments lower that metal by about 8 meV per Sr atom), hcp Y (ferromagnetic in r²SCAN, unlike the real metal; the moments lower that metal by about 40 meV per Y atom), fcc Cu and O₂ molecules.", "Its opposed Cu moments are equal, as in an antiferromagnet, and it counts as ferrimagnetic only because no symmetry relates their sites.", "The band gap is indirect, from the zone-boundary point k = (0.5, 0, −0.5) to the zone-boundary point k = (0.5, 0.5, −0.5). Both edges of the gap belong to the spin of the positive moments. The least direct gap within one spin lies at the zone-boundary point k = (0, 0.5, 0.5). Here k is in the reciprocal axes of the conventional cell.", "Without a U, the gap in r²SCAN of a compound with moments on an open d shell can be several times too narrow."]}, "run_times": {"relaxation_and_ground_state": ["The learned potential PET-MAD, first guess at the structure, which DFT may not use (36 atoms): 20 s on 4 vCPUs (AMD EPYC).", "r²SCAN single point, 43 runs (spin-polarised): from 14 s (36 atoms, 18 k-points, light settings) to 86 s (72 atoms, 40 k-points) on 16 vCPUs (AMD EPYC), summing to 23 min.", "r²SCAN single point (36 atoms, 18 k-points, light settings): 33 s on 4 vCPUs (AMD EPYC).", "r²SCAN relaxation (36 atoms, 40 k-points, spin-polarised, 6 steps): 68 s on 16 vCPUs (AMD EPYC).", "r²SCAN single point with band energies, 3 runs (36 atoms, 80 k-points, spin-polarised): from 1.8 min (bands at 37 k-points) to 2.9 min (bands at 104 k-points) on 16 vCPUs (AMD EPYC), summing to 7.0 min.", "Together these used 8.4 vCPU-hours."]}}